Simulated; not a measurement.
{"formula": "Ti7NbN8", "space_group": "Fm-3m", "property": "vacancy", "of": {"defect": "Ti vacancy", "site": ["Ti", "24d", 0, 0.25, 0.25], "charge": 0}, "method": {"name": "r²SCAN supercell, relaxed in a fixed cell", "program": "dft", "known_error": "In 25 pure metals the vacancy's energy was 0.3 eV from the measured one on average and up to 1.1 eV off; no alloy or metallic compound was checked, and of magnetic compounds only two oxides, whose O vacancies were 0.3 and 0.9 eV too high."}, "notes": ["It is in a supercell of 96 atoms that repeats every 10.4 Å.", "In the compound the chemical potential of Ti is at most its element's, and wherever it is lower, the vacancy costs less by as much.", "An element's sites are numbered in the order in which the structure lists them."], "values": {"formation_energy_with_its_atom_put_in_its_element_eV": 2.72, "the_same_with_no_atom_moved_eV": 3.55, "element_as": "ω-Ti (space group P6/mmm, lower in r²SCAN than its usual form)", "change_of_net_moment_muB": 0.0}, "structure": {"cell": {"a": 8.515}, "sites": [["Ti", "4a", 0, 0, 0], ["Ti", "24d", 0, 0.25, 0.25], ["Nb", "4b", 0.5, 0.5, 0.5], ["N", "8c", 0.25, 0.25, 0.25], ["N", "24e", 0.2461, 0, 0]], "relaxed_in": "r²SCAN", "starting_structure": "an ordered model of a disordered alloy, made by putting other elements into a structure from the Materials Project or the Crystallography Open Database and relaxing it with the learned potential PET-OMat"}, "ground_state": {"method": "r²SCAN", "program": "dft", "energy_above_hull_meV_per_atom": 27, "magnetic_order": "none"}, "notes_on_the_results": {"notes": ["Of the sites that DFT relaxed, the cheapest is Ti2.", "Relaxing moves the nearest atoms: 6 N by 0.06 Å outwards on average.", "A learned potential (PET-OMat) gave DFT its first guesses, and found no other low minimum by pushing the atoms around this vacancy. Also relaxed: Ti1, 0.38 eV higher (its largest move is Ti's 0.09 Å). That comparison is only on the relaxation's coarser k-points."]}, "run_times": {"this_property": ["The learned potential PET-OMat, relaxations of a supercell with a vacancy (95 atoms, 2 defect positions): 29 s on 16 vCPUs (AMD EPYC).", "r²SCAN relaxation in a fixed cell, 3 runs (3×3×3 k-mesh): from 53 s (95 atoms, 5 steps) to 92 s (96 atoms, 5 steps) on 16 vCPUs (AMD EPYC), summing to 3.5 min.", "r²SCAN single point, 7 runs (95 atoms): from 31 s (3×3×3 k-mesh) to 1.9 min (180 k-points) on 16 vCPUs (AMD EPYC), summing to 7.8 min.", "r²SCAN single point, 2 runs (16 atoms): 14 s (162 k-points) and 63 s (1,080 k-points) on 4 vCPUs (AMD EPYC).", "Together these used 3.2 vCPU-hours.", "Its runs, timed or not, include those on the perfect crystal, but not any shared ones behind its element's energy."]}}